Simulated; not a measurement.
{"series": "The ions of TaFX, in the gas", "what_changes": "the ligand X", "about": "These values are gathered from the members' own records, and the series may have further members that aren't given here. A pair of members is compared in the methods that have both. The methods disagree on it if two put it in opposite orders, each by more than any stated margin, and it's otherwise too close to tell if one is within that margin. Signs are counted likewise. A percentage is null where the mean size is within the margin. Agreement between methods doesn't show that they're right.", "quantities": [{"quantity": "the vertical ionisation energy, in eV", "methods_and_checks": ["Single points in PySCF, in a triple-zeta basis with diffuse functions (quadruple zeta for CCSD(T)), on ωB97X-D3(BJ) structures, with a shared spin–orbit shift and, unless the value is vertical, zero-point energy. A member may never have been made. The check that follows covers only the members that are marked as within it. On 24 measured vertical ionisation energies of transition metals' compounds (d⁰ and d¹⁰ halides and oxides, metallocenes and two carbonyls), ωB97M-V is off by a mean of 0.22 eV (2.3%), which passes the limit of 5% that was set beforehand, as do its trends."], "members": [{"member": "TaHF (X = H)", "note": "The doublet of TaHF lies too close to its quartet to be sure of its spin.", "ωB97M-V": 7.84, "PBE0-D3(BJ)": 7.95, "r²SCAN-D4": 7.91, "B2GP-PLYP-D3(BJ)": 7.8, "CCSD(T)": 7.85}, {"member": "TaF2 (X = F)", "note": "The methods disagree on the spin of TaF2: the doublet is lower in ωB97M-V, by up to 0.05 eV. The relaxed TaF2 is taken as the quartet in every method.", "ωB97M-V": 8.45, "PBE0-D3(BJ)": 8.6, "r²SCAN-D4": 8.54, "B2GP-PLYP-D3(BJ)": 8.41, "CCSD(T)": 8.46}, {"member": "TaFCl (X = Cl)", "note": "The doublet of TaFCl lies too close to its quartet to be sure of its spin.", "ωB97M-V": 8.28, "PBE0-D3(BJ)": 8.37, "r²SCAN-D4": 8.31, "B2GP-PLYP-D3(BJ)": 8.22, "CCSD(T)": 8.29}, {"member": "TaF(NH2) (X = NH2, amido)", "note": "The methods disagree on the spin of TaF(NH2): the quartet is lower in PBE0-D3(BJ), by up to 0.08 eV. The relaxed TaF(NH2) is taken as the doublet in every method. In the reference determinant of B2GP-PLYP-D3(BJ), TaF(NH2) is a mixture of spins (⟨S²⟩ is 1.31, against 0.75 for a pure doublet), which makes B2GP-PLYP-D3(BJ) less sure.", "ωB97M-V": 7.52, "PBE0-D3(BJ)": 7.32, "r²SCAN-D4": 7.33, "B2GP-PLYP-D3(BJ)": 7.32, "CCSD(T)": 7.45}, {"member": "TaF(OH) (X = OH, hydroxo)", "note": "The methods disagree on the spin of TaF(OH): the doublet is lower in ωB97M-V, by up to 0.16 eV. The relaxed TaF(OH) is taken as the quartet in every method.", "ωB97M-V": 7.64, "PBE0-D3(BJ)": 7.77, "r²SCAN-D4": 7.72, "B2GP-PLYP-D3(BJ)": 7.58, "CCSD(T)": 7.65}], "agreement": {"margin": 0.05, "all methods": {"on_each_member's_sign": {"agree": 5, "disagree": 0}, "on_each_pair's_order": {"agree": 10, "disagree": 0}}, "PBE0-D3(BJ) against ωB97M-V": {"on_each_member's_sign": {"agree": 5, "disagree": 0}, "on_each_pair's_order": {"agree": 10, "disagree": 0}, "mean_difference": 0.056, "mean_absolute_difference_as_percent_of_the_mean_size": 1.7, "mean_absolute_difference_in_changes_between_members_as_percent_of_their_mean_size": 29.6}, "r²SCAN-D4 against ωB97M-V": {"on_each_member's_sign": {"agree": 5, "disagree": 0}, "on_each_pair's_order": {"agree": 10, "disagree": 0}, "mean_difference": 0.016, "mean_absolute_difference_as_percent_of_the_mean_size": 1.2, "mean_absolute_difference_in_changes_between_members_as_percent_of_their_mean_size": 24.4}, "B2GP-PLYP-D3(BJ) against ωB97M-V": {"on_each_member's_sign": {"agree": 5, "disagree": 0}, "on_each_pair's_order": {"agree": 10, "disagree": 0}, "mean_difference": -0.08, "mean_absolute_difference_as_percent_of_the_mean_size": 1.0, "mean_absolute_difference_in_changes_between_members_as_percent_of_their_mean_size": 13.6}, "CCSD(T) against ωB97M-V": {"on_each_member's_sign": {"agree": 5, "disagree": 0}, "on_each_pair's_order": {"agree": 10, "disagree": 0}, "mean_difference": -0.006, "mean_absolute_difference_as_percent_of_the_mean_size": 0.3, "mean_absolute_difference_in_changes_between_members_as_percent_of_their_mean_size": 6.4}}}, {"quantity": "the adiabatic ionisation energy, in eV", "methods_and_checks": ["Single points in PySCF, in a triple-zeta basis with diffuse functions (quadruple zeta for CCSD(T)), on ωB97X-D3(BJ) structures, with a shared spin–orbit shift and, unless the value is vertical, zero-point energy. A member may never have been made. Each ion has the lowest form that any start reached. Other isomers weren't searched for, and may lie lower. The check that follows covers only the members that are marked as within it. On 23 measured adiabatic ionisation energies of transition metals' compounds (small oxides, carbonyls, Cp compounds and three monofluorides), ωB97M-V is off by a mean of 0.22 eV (2.9%), which passes the limit of 5% that was set beforehand, as do its trends."], "members": [{"member": "TaHF (X = H)", "note": "The doublet of TaHF lies too close to its quartet to be sure of its spin.", "ωB97M-V": 7.51, "PBE0-D3(BJ)": 7.6, "r²SCAN-D4": 7.56, "B2GP-PLYP-D3(BJ)": 7.5, "CCSD(T)": 7.56}, {"member": "TaF2 (X = F)", "note": "The methods disagree on the spin of TaF2: the doublet is lower in ωB97M-V, by up to 0.05 eV. The relaxed TaF2 is taken as the quartet in every method.", "ωB97M-V": 7.99, "PBE0-D3(BJ)": 8.1, "r²SCAN-D4": 8.02, "B2GP-PLYP-D3(BJ)": 8.04, "CCSD(T)": 8.11}, {"member": "TaFCl (X = Cl)", "note": "The doublet of TaFCl lies too close to its quartet to be sure of its spin.", "ωB97M-V": 7.85, "PBE0-D3(BJ)": 7.92, "r²SCAN-D4": 7.85, "B2GP-PLYP-D3(BJ)": 7.87, "CCSD(T)": 7.96}, {"member": "TaF(NH2) (X = NH2, amido)", "note": "The methods disagree on the spin of TaF(NH2): the quartet is lower in PBE0-D3(BJ), by up to 0.08 eV. The relaxed TaF(NH2) is taken as the doublet in every method. In the reference determinant of B2GP-PLYP-D3(BJ), TaF(NH2) is a mixture of spins (⟨S²⟩ is 1.31, against 0.75 for a pure doublet), which makes B2GP-PLYP-D3(BJ) less sure. Its own record has more doubts.", "ωB97M-V": 7.33, "PBE0-D3(BJ)": 7.12, "r²SCAN-D4": 7.13, "B2GP-PLYP-D3(BJ)": 7.18, "CCSD(T)": 7.33}, {"member": "TaF(OH) (X = OH, hydroxo)", "note": "The methods disagree on the spin of TaF(OH): the doublet is lower in ωB97M-V, by up to 0.16 eV. The relaxed TaF(OH) is taken as the quartet in every method.", "ωB97M-V": 7.27, "PBE0-D3(BJ)": 7.37, "r²SCAN-D4": 7.31, "B2GP-PLYP-D3(BJ)": 7.29, "CCSD(T)": 7.39}], "agreement": {"margin": 0.05, "all methods": {"on_each_member's_sign": {"agree": 5, "disagree": 0}, "on_each_pair's_order": {"agree": 9, "disagree": 1}}, "PBE0-D3(BJ) against ωB97M-V": {"on_each_member's_sign": {"agree": 5, "disagree": 0}, "on_each_pair's_order": {"agree": 9, "disagree": 1}, "mean_difference": 0.032, "mean_absolute_difference_as_percent_of_the_mean_size": 1.5, "mean_absolute_difference_in_changes_between_members_as_percent_of_their_mean_size": 34.2}, "r²SCAN-D4 against ωB97M-V": {"on_each_member's_sign": {"agree": 5, "disagree": 0}, "on_each_pair's_order": {"agree": 9, "disagree": 1}, "mean_difference": -0.016, "mean_absolute_difference_as_percent_of_the_mean_size": 0.8, "mean_absolute_difference_in_changes_between_members_as_percent_of_their_mean_size": 27.6}, "B2GP-PLYP-D3(BJ) against ωB97M-V": {"on_each_member's_sign": {"agree": 5, "disagree": 0}, "on_each_pair's_order": {"agree": 9, "disagree": 1}, "mean_difference": -0.014, "mean_absolute_difference_as_percent_of_the_mean_size": 0.7, "mean_absolute_difference_in_changes_between_members_as_percent_of_their_mean_size": 21.9}, "CCSD(T) against ωB97M-V": {"on_each_member's_sign": {"agree": 5, "disagree": 0}, "on_each_pair's_order": {"agree": 9, "disagree": 1}, "mean_difference": 0.08, "mean_absolute_difference_as_percent_of_the_mean_size": 1.1, "mean_absolute_difference_in_changes_between_members_as_percent_of_their_mean_size": 15.8}}}, {"quantity": "the adiabatic electron affinity, in eV", "methods_and_checks": ["Single points in PySCF, in a triple-zeta basis with diffuse functions (quadruple zeta for CCSD(T)), on ωB97X-D3(BJ) structures, with a shared spin–orbit shift and, unless the value is vertical, zero-point energy. A member may never have been made. Each ion has the lowest form that any start reached. Other isomers weren't searched for, and may lie lower. The check that follows covers only the members that are marked as within it. On 36 measured adiabatic electron affinities of transition metals' compounds (mostly oxides and carbonyls, with only two halides), ωB97M-V is off by a mean of 0.20 eV (9.8%), which passes the limit of 12% that was set beforehand, as do its trends."], "members": [{"member": "TaHF (X = H)", "note": "The doublet of TaHF lies too close to its quartet to be sure of its spin. In the reference determinant of B2GP-PLYP-D3(BJ), TaHF⁻ is a mixture of spins (⟨S²⟩ is 2.18, against 2.00 for a pure triplet), which makes B2GP-PLYP-D3(BJ) less sure.", "ωB97M-V": 1.17, "PBE0-D3(BJ)": 0.95, "r²SCAN-D4": 0.87, "B2GP-PLYP-D3(BJ)": 1.07, "CCSD(T)": 1.21}, {"member": "TaF2 (X = F)", "note": "The methods disagree on the spin of TaF2: the doublet is lower in ωB97M-V, by up to 0.05 eV. The relaxed TaF2 is taken as the quartet in every method. The methods disagree on the spin of TaF2⁻: the singlet is lower in r²SCAN-D4, by up to 0.10 eV. The relaxed TaF2⁻ is taken as the triplet in every method.", "ωB97M-V": 1.52, "PBE0-D3(BJ)": 1.21, "r²SCAN-D4": 1.07, "B2GP-PLYP-D3(BJ)": 1.39, "CCSD(T)": 1.46}, {"member": "TaFCl (X = Cl)", "note": "The methods disagree on the spin of TaFCl⁻: the singlet is lower in r²SCAN-D4, by up to 0.11 eV. The relaxed TaFCl⁻ is taken as the triplet in every method. The doublet of TaFCl lies too close to its quartet to be sure of its spin.", "ωB97M-V": 1.6, "PBE0-D3(BJ)": 1.27, "r²SCAN-D4": 1.13, "B2GP-PLYP-D3(BJ)": 1.47, "CCSD(T)": 1.54}, {"member": "TaF(NH2) (X = NH2, amido)", "note": "The methods disagree on the spin of TaF(NH2): the quartet is lower in PBE0-D3(BJ), by up to 0.08 eV. The relaxed TaF(NH2) is taken as the doublet in every method. The methods disagree on the spin of TaF(NH2)⁻: the singlet is lower in r²SCAN-D4, by up to 0.06 eV. The relaxed TaF(NH2)⁻ is taken as the triplet in every method. Its own record has more doubts.", "ωB97M-V": 0.7, "PBE0-D3(BJ)": 0.68, "r²SCAN-D4": 0.5, "B2GP-PLYP-D3(BJ)": 0.73, "CCSD(T)": 0.8}, {"member": "TaF(OH) (X = OH, hydroxo)", "note": "The methods disagree on the spin of TaF(OH): the doublet is lower in ωB97M-V, by up to 0.16 eV. The relaxed TaF(OH) is taken as the quartet in every method. The methods disagree on the spin of TaF(OH)⁻: the singlet is lower in r²SCAN-D4, by up to 0.08 eV. The relaxed TaF(OH)⁻ is taken as the triplet in every method.", "ωB97M-V": 1.14, "PBE0-D3(BJ)": 0.84, "r²SCAN-D4": 0.72, "B2GP-PLYP-D3(BJ)": 1.0, "CCSD(T)": 1.09}], "agreement": {"margin": 0.05, "all methods": {"on_each_member's_sign": {"agree": 5, "disagree": 0}, "on_each_pair's_order": {"agree": 9, "disagree": 0, "too_close_to_tell": 1}}, "PBE0-D3(BJ) against ωB97M-V": {"on_each_member's_sign": {"agree": 5, "disagree": 0}, "on_each_pair's_order": {"agree": 9, "disagree": 0, "too_close_to_tell": 1}, "mean_difference": -0.236, "mean_absolute_difference_as_percent_of_the_mean_size": 19.2, "mean_absolute_difference_in_changes_between_members_as_percent_of_their_mean_size": 32.6}, "r²SCAN-D4 against ωB97M-V": {"on_each_member's_sign": {"agree": 5, "disagree": 0}, "on_each_pair's_order": {"agree": 9, "disagree": 0, "too_close_to_tell": 1}, "mean_difference": -0.368, "mean_absolute_difference_as_percent_of_the_mean_size": 30.0, "mean_absolute_difference_in_changes_between_members_as_percent_of_their_mean_size": 31.7}, "B2GP-PLYP-D3(BJ) against ωB97M-V": {"on_each_member's_sign": {"agree": 5, "disagree": 0}, "on_each_pair's_order": {"agree": 9, "disagree": 0, "too_close_to_tell": 1}, "mean_difference": -0.094, "mean_absolute_difference_as_percent_of_the_mean_size": 8.6, "mean_absolute_difference_in_changes_between_members_as_percent_of_their_mean_size": 17.0}, "CCSD(T) against ωB97M-V": {"on_each_member's_sign": {"agree": 5, "disagree": 0}, "on_each_pair's_order": {"agree": 9, "disagree": 0, "too_close_to_tell": 1}, "mean_difference": -0.006, "mean_absolute_difference_as_percent_of_the_mean_size": 5.1, "mean_absolute_difference_in_changes_between_members_as_percent_of_their_mean_size": 19.3}}}, {"quantity": "the peak of the total cross section for ionisation by electrons, in Å²", "methods_and_checks": ["The binary-encounter-Bethe (BEB) model, on PySCF's Hartree–Fock orbitals with its threshold moved to DFT's ionisation energy, or on G₀W₀'s levels from ωB97X-D3(BJ). Both have core potentials beyond Ne. On 1 measured peak cross section of a transition metal's compound, BEB on Hartree–Fock's levels is off by 0.30 Å² (2.0%), but that is too few to judge."], "members": [{"member": "TaHF (X = H)", "note": "The doublet of TaHF lies too close to its quartet to be sure of its spin.", "BEB on Hartree–Fock's levels": 6.66, "BEB on G₀W₀'s levels": 7.63}, {"member": "TaF2 (X = F)", "note": "The methods disagree on the spin of TaF2: the doublet is lower in ωB97M-V, by up to 0.05 eV. The relaxed TaF2 is taken as the quartet in every method.", "BEB on Hartree–Fock's levels": 6.74, "BEB on G₀W₀'s levels": 7.66}, {"member": "TaFCl (X = Cl)", "note": "The doublet of TaFCl lies too close to its quartet to be sure of its spin.", "BEB on Hartree–Fock's levels": 9.06, "BEB on G₀W₀'s levels": 9.98}, {"member": "TaF(NH2) (X = NH2, amido)", "note": "The methods disagree on the spin of TaF(NH2): the quartet is lower in PBE0-D3(BJ), by up to 0.08 eV. The relaxed TaF(NH2) is taken as the doublet in every method. In the reference determinant of B2GP-PLYP-D3(BJ), TaF(NH2) is a mixture of spins (⟨S²⟩ is 1.31, against 0.75 for a pure doublet), which makes B2GP-PLYP-D3(BJ) less sure.", "BEB on Hartree–Fock's levels": 8.53, "BEB on G₀W₀'s levels": 9.96}, {"member": "TaF(OH) (X = OH, hydroxo)", "note": "The methods disagree on the spin of TaF(OH): the doublet is lower in ωB97M-V, by up to 0.16 eV. The relaxed TaF(OH) is taken as the quartet in every method.", "BEB on Hartree–Fock's levels": 8.05, "BEB on G₀W₀'s levels": 9.07}], "agreement": {"BEB on G₀W₀'s levels against BEB on Hartree–Fock's levels": {"on_each_member's_sign": {"agree": 5, "disagree": 0}, "on_each_pair's_order": {"agree": 10, "disagree": 0}, "mean_difference": 1.05, "mean_absolute_difference_as_percent_of_the_mean_size": 13.5, "mean_absolute_difference_in_changes_between_members_as_percent_of_their_mean_size": 17.0}}}, {"quantity": "the mean static electronic polarisability, in Å³", "methods_and_checks": ["ωB97M-V without its VV10 term, in PySCF, with all electrons in x2c-TZVPPall and diffuse functions. The polarisability is the electronic part alone, from the dipole in small static fields. The check that follows covers only the members that are marked as within it. On 16 measured polarisabilities (of hydrides, halides, three metallocenes and OsO4), ωB97M-V is off by a mean of 0.31 Å³ (3.6%), which passes the limit of 6% that was set beforehand, as do its trends."], "members": [{"member": "TaHF (X = H)", "note": "The doublet of TaHF lies too close to its quartet to be sure of its spin.", "ωB97M-V": 8.54}, {"member": "TaF2 (X = F)", "note": "The methods disagree on the spin of TaF2: the doublet is lower in ωB97M-V, by up to 0.05 eV. The relaxed TaF2 is taken as the quartet in every method.", "ωB97M-V": 7.6}, {"member": "TaFCl (X = Cl)", "note": "The doublet of TaFCl lies too close to its quartet to be sure of its spin.", "ωB97M-V": 9.27}, {"member": "TaF(NH2) (X = NH2, amido)", "note": "The methods disagree on the spin of TaF(NH2): the quartet is lower in PBE0-D3(BJ), by up to 0.08 eV. The relaxed TaF(NH2) is taken as the doublet in every method. In the reference determinant of B2GP-PLYP-D3(BJ), TaF(NH2) is a mixture of spins (⟨S²⟩ is 1.31, against 0.75 for a pure doublet), which makes B2GP-PLYP-D3(BJ) less sure.", "ωB97M-V": 10.5}, {"member": "TaF(OH) (X = OH, hydroxo)", "note": "The methods disagree on the spin of TaF(OH): the doublet is lower in ωB97M-V, by up to 0.16 eV. The relaxed TaF(OH) is taken as the quartet in every method.", "ωB97M-V": 8.53}]}]}